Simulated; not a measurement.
{"formula": "Ba2PdGa10", "space_group": "I4/mmm", "property": "relaxed structure and formation energy", "method": {"name": "r²SCAN", "program": "dft", "known_error": "On alloys and other crystals with few anions or none in our tests, it missed measured formation enthalpies by 0.05 eV per atom and volumes by 1.5% on average. Its competing phases and elements may have used any of our builds. Put on one zero, their energies agreed within 0.13 meV per atom in nine of ten, but about one magnetic run in fifty ended in another state."}, "notes": ["A learned potential took the relaxation's first steps, and DFT finished it. No distortion of lower symmetry was looked for, except any that an order of spins or orbitals brings, so the crystal may be unstable against one.", "The hull is built from a list of measured and predicted phases of these elements, in the same method. Most of those were relaxed by a learned potential and then loosely by DFT, which in a few left the potential's cell as it was.", "In our tests the cohesive energies of 22 transition metals missed by 0.4 eV per atom on average, and a compound carries its elements' errors in proportion.", "The states at the Fermi level are averaged over about 0.1 eV.", "A label such as Ga1 counts that element's sites, in the structure's order.", "The formation energy is relative to bcc Ba, fcc Pd (ferromagnetic in r²SCAN, unlike the real metal; the moments lower that metal by about 10 meV per Pd atom) and α-Ga.", "Our list of phases has no other structure of this formula, so none was compared."], "structure": {"cell": {"a": 4.496, "c": 27.009}, "sites": [["Ba", "4e", 0, 0, 0.1474], ["Pd", "2a", 0, 0, 0], ["Ga", "4d", 0, 0.5, 0.25], ["Ga", "4e", 0, 0, 0.3024], ["Ga", "4e", 0, 0, 0.3987], ["Ga", "8g", 0, 0.5, 0.0491]], "relaxed_in": "r²SCAN", "before_relaxation": {"source": "a guess, made by putting other elements into another crystal's structure, and relaxing or resizing it with learned potentials", "space_group": "I4/mmm", "cell": {"a": 4.504, "c": 26.844}, "sites": [["Ba", "4e", 0, 0, 0.1479], ["Pd", "2a", 0, 0, 0], ["Ga", "4d", 0, 0.5, 0.25], ["Ga", "4e", 0, 0, 0.3025], ["Ga", "4e", 0, 0, 0.3984], ["Ga", "8g", 0, 0.5, 0.0496]]}}, "values": {"formation_energy_eV_per_atom": -0.501, "energy_above_hull_meV_per_atom": 2, "cohesive_energy_eV_per_atom": 3.31, "band_gap_eV": 0.0, "states_at_fermi_level_per_eV_per_atom": 0.3, "unenhanced_sommerfeld_coefficient_mJ_per_K2_per_mol_of_atoms": 0.71, "density_g_per_cm3": 6.56, "volume_Å3_per_atom": 21.0, "magnetic_order": "none", "dimensions_of_bonding": 3, "is_polar": false, "nearest_neighbours_Å": {"Ga–Ga": 2.6, "Pd–Ga": 2.61, "Ba–Ga": 3.41}, "neighbours": {"Ba": "16 Ga at 3.41 to 3.57 Å", "Pd": "8 Ga at 2.61 Å [cube]", "Ga1": "8 Ga (4 at 2.66 and 4 at 3.18 Å) and 4 Ba at 3.57 Å [distorted cuboctahedron]", "Ga2": "5 Ga (1 at 2.60 and 4 at 2.66 Å) and 4 Ba at 3.46 Å", "Ga3": "5 Ga (1 at 2.60 and 4 at 2.65 Å) and 4 Ba at 3.41 Å", "Ga4": "2 Pd at 2.61 Å, 7 Ga (3 at 2.65 and 4 at 3.18 Å) and 2 Ba at 3.48 Å"}, "shortest_distances_of_other_pairs_Å": {"Ba–Pd": 3.98}, "lowest_mixture_of_other_formulas": [{"formula": "BaPdGa6", "space_group": "P4/mmm", "share_of_atoms": 0.615, "formation_energy_eV_per_atom": -0.499, "structure_is_from": "OQMD"}, {"formula": "BaGa4", "space_group": "I4/mmm", "share_of_atoms": 0.385, "formation_energy_eV_per_atom": -0.509, "structure_is_from": "the Materials Project"}], "energy_above_that_mixture_meV_per_atom": 2}, "notes_on_the_results": {"notes": ["The relaxed crystal is itself among the listed phases, one built by analogy with a form of Ce₂PdGa₁₀.", "No moments survive from a start with parallel spins."]}, "run_times": {"relaxation_and_ground_state": ["The learned potential PET-MAD, first guess at the structure, which DFT may not use (13 atoms): 10 s on 4 vCPUs (AMD EPYC).", "r²SCAN single point, 4 runs (13 atoms): from 8 s (128 k-points, light settings) to 20 s (324 k-points) on 4 vCPUs (AMD EPYC), summing to 57 s.", "r²SCAN relaxation, 2 runs (13 atoms, 5 steps): 10 s (128 k-points) and 15 s (324 k-points) on 16 vCPUs (AMD EPYC).", "r²SCAN single point with band energies (13 atoms, 144 k-points, bands at 127 k-points): 13 s on 16 vCPUs (AMD EPYC).", "Together these used 15 vCPU-minutes."]}}